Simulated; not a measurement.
{"formula": "LuAgSi", "space_group": "P-62m", "property": "core-level binding energy in X-ray photoemission", "of": {"line": "Ag 3d5/2"}, "method": {"name": "HSE06 without the valence electrons' spin–orbit coupling, with a core electron lifted to the Fermi level on one atom in a supercell of 72 atoms, and the valence electrons relaxed (ΔSCF)", "program": "dft", "known_error": "In our tests without moments, this calculation in HSE06 put 15 measured lines of elements past Ti too low by 0.4 to 2.8 eV, so only differences between one element's crystals should be set against measurements."}, "notes": ["The energies are the calculation's own, with no measured line to set their scale. In the supercell, the DFT code's search for a lower state of the electrons was off. Satellites, vibrations and surfaces are left out."], "caution": "The crystal's structure or ground state is in some doubt; see the notes after the results.", "structure": {"cell": {"a": 6.908, "c": 4.108}, "sites": [["Lu", "3f", 0.4188, 0, 0], ["Ag", "3g", 0.7488, 0, 0.5], ["Si", "1a", 0, 0, 0], ["Si", "2d", "1/3", "2/3", 0.5]], "relaxed_in": "r²SCAN", "starting_structure": "a calculated one from the Materials Project"}, "values": {"binding_energy_from_the_fermi_level_eV": 366.96, "counted_from": "the Fermi level"}, "ground_state": {"method": "r²SCAN", "program": "dft", "energy_above_hull_meV_per_atom": 0, "magnetic_order": "none"}, "notes_on_the_results": {"notes": ["The same calculation in plain r²SCAN gives 369.28 eV. Part of that difference is the core's own, and alike in all of the element's crystals.", "The remaining notes are on the crystal's structure and ground state.", "Learned potentials relaxed some other structures of this formula and put them higher, and DFT didn't calculate them, so one may still be lower."]}, "run_times": {"this_property": ["HSE06 single point (9 atoms, 216 k-points): 44 s on 16 vCPUs (AMD EPYC).", "HSE06 ΔSCF core-level binding energy from a ground state and a spin-polarised core-hole run (72 atoms, 3×3×3 k-mesh): 2.3 h on 32 vCPUs (AMD EPYC).", "r²SCAN single point (9 atoms, 216 k-points): 30 s on 4 vCPUs (Intel Xeon).", "r²SCAN ΔSCF core-level binding energy from a ground state and a spin-polarised core-hole run (72 atoms, 3×3×3 k-mesh): 17 min on 16 vCPUs (Intel Xeon).", "Together these used 78 vCPU-hours."]}}